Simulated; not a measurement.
{"formula": "VNiP", "space_group": "Pnma", "property": "dilute substitutional solute", "of": {"solute": "Mn"}, "method": {"name": "r²SCAN supercell, relaxed in a fixed cell and corrected for its strain", "program": "dft", "known_error": "In pure non-magnetic metals, plain r²SCAN missed 22 measured heats of solution by 0.13 eV on average and up to 0.5, 32 changes of volume by 0.6 Å³ and up to 3.8, with transition metals' the worst, and 18 bindings with a vacancy by 0.07 eV and up to 0.2, and all three heats at saturation were 0.3 to 0.7 eV too high; no compound was checked; no magnet was checked in this functional."}, "notes": ["One atom of Mn took the place of one of V or Ni or P in an antiferromagnetic supercell of 96 atoms that repeats every 9.6 Å, and the atoms were relaxed in the fixed cell. Each of three unlike sites was calculated."], "caution": "The crystal's structure or ground state is in some doubt; see the notes after the results.", "values": {"replaces": "V", "heat_of_solution_from_its_element_eV": -0.81, "chemical_potential_of_the_replaced_atom_for_that_heat_from_its_element_eV": -1.41, "heat_of_solution_at_saturation_eV": 0.04, "change_of_volume_Å3_per_solute_atom": 1.0, "solute_moment_μB": 3.5}, "structure": {"cell": {"a": 5.85, "b": 3.515, "c": 6.807}, "sites": [["V", "4c", 0.0273, 0.25, 0.1686], ["Ni", "4c", 0.1437, 0.25, 0.5649], ["P", "4c", 0.2654, 0.25, 0.8748]], "relaxed_in": "r²SCAN", "starting_structure": "a calculated one from the Materials Project"}, "ground_state": {"method": "r²SCAN", "program": "dft", "energy_above_hull_meV_per_atom": 0, "magnetic_order": "antiferromagnetic"}, "notes_on_the_results": {"notes": ["Its heat of solution on V is −0.81 eV, counted from antiferromagnetic δ-Mn (space group Im-3m, lower in r²SCAN than its usual form), so dissolving it gives off heat. That is for the growth of the host that favours the solute most, with a chemical potential, counted from the element at 0 K, of −1.41 eV for V, in equilibrium with solid V₂Ni₃P₃ from our own calculations. The heat would be −0.28 eV on Ni and 1.29 eV on P, in the growth that favours each. So those differences needn't be site preferences. The Mn prefers the site of V to that of Ni by 0.52 eV where the host is grown poorest in V or Ni, and the site of V to that of Ni by 0.22 eV where it is poorest in P. At saturation the heat on V is 0.04 eV, with chemical potentials, counted from the elements at 0 K, of −0.20 eV for Mn and −0.76 eV for V, in equilibrium with solid MnNiP from the Materials Project. The higher the heat at saturation, the less dissolves.", "With the Mn on V, relaxing moves the nearest atoms: 5 P by 0.02 Å outwards; 6 Ni by 0.01 Å inwards on average; 2 V by under 0.01 Å. The Mn stays on the site, and as nearest neighbours has 5 P at 2.46 to 2.59 Å, 6 Ni at 2.68 to 2.76 Å and 2 V at 2.91 Å. By the cell's stress and the host's bulk modulus, each atom of Mn would swell the crystal by 1.0 Å³, or 9% of a mean atom's volume. The Mn has a moment of 3.48 μB. A real solute's may fluctuate or be screened, which this calculation can't show, and its size and heat depend on it. The cell has a net moment of 1.69 μB, along the solute's.", "On Ni the Mn would change the volume by +0.6 Å³, has a moment of 1.68 μB, and has 4 P at 2.23 to 2.28 Å, 2 Ni at 2.57 Å and 1 V at 2.67 Å. On P it would change the volume by +4.0 Å³, has a moment of 3.14 μB, and has 4 Ni at 2.33 to 2.39 Å and 5 V at 2.38 to 2.65 Å.", "No site between the atoms was calculated. Each cell was relaxed again after the Mn had been pushed 0.3 Å off its place, so that no symmetry could hold it. That gained no more than 0.02 eV. A lower form may still have been missed. Zero-point motion and the entropy of vibrations are left out.", "The remaining notes are on the crystal's structure and ground state.", "Only some starts reach its moments, and DFT often gives such a metal moments that the real one lacks, so this one's may not be real."]}, "run_times": {"this_property": ["Choice of a supercell: 2 s on 16 vCPUs (AMD EPYC).", "r²SCAN single point (24 atoms, 576 k-points, spin-polarised): 30 s on 16 vCPUs (AMD EPYC 9R45).", "r²SCAN single point, 8 runs (spin-polarised): from 72 s (24 atoms, 576 k-points) to 8.0 min (96 atoms, 16 k-points) on 16 vCPUs (Intel Xeon), summing to 32 min.", "r²SCAN single point, 3 runs (96 atoms, 144 k-points, spin-polarised): 11 to 16 min each on 32 vCPUs (Intel Xeon), summing to 41 min.", "r²SCAN relaxation in a fixed cell, 9 runs (96 atoms, 16 k-points, spin-polarised): from 5.1 min (4 steps) to 13 min (5 steps) on 16 vCPUs (Intel Xeon), summing to 69 min.", "Together these used 49 vCPU-hours.", "Its runs, timed or not, include those on the perfect crystal, but not any shared ones behind its elements' energies and its competing phases."]}}